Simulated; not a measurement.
{"formula": "Li4ErY3Se8", "space_group": "R-3m", "property": "effective masses", "method": {"name": "r²SCAN without spin–orbit coupling or phonons, as the bare bands' conductivity masses, averaged over each edge's carriers at 300 K", "program": "Our DFT code and BoltzTraP2 26.3.1", "known_error": "We have no test with 4f electrons in the core, and in our tests against HSE06 with spin–orbit coupling, r²SCAN's mean masses were 8% off for the electrons of 12 semiconductors and 13% off for the holes of nine, which were mostly too light."}, "notes": ["A carrier's mass is the harmonic mean over directions.", "The distance to the next band is the least at one k-point, among the states within 0.1 eV of the edge.", "Real 4f levels, which are left out, can lie within the gap, and then take the place of a band edge.", "The calculated cell is nearly 4 copies of a smaller one. That folds the bands, so the next band can be the same one, brought from another wavevector.", "The remaining notes are on the crystal's structure and ground state.", "Er is calculated as trivalent, with its 4f electrons held in the core, so their moment and levels are left out. Its PAW file is pslibrary's, regenerated with an added f projector that was set by agreement with VASP.", "The gap in r²SCAN is typically 20 to 30% too narrow, by our tests."], "structure": {"cell": {"a": 8.104, "c": 19.466}, "sites": [["Li", "3a", 0, 0, 0], ["Li", "9e", 0.5, 0, 0], ["Er", "3b", 0, 0, 0.5], ["Y", "9d", 0.5, 0, 0.5], ["Se", "6c", 0, 0, 0.2507], ["Se", "18h", 0.1654, 0.8346, 0.5836]], "relaxed_in": "r²SCAN", "starting_structure": "a calculated one from the Alexandria database"}, "values": {"electron_mass_mₑ": 0.51, "electron_masses_by_direction_mₑ": {"in the ab plane": 0.47, "along c": 0.6}, "electron_density_of_states_mass_mₑ": 0.91, "effective_density_of_conduction_states_at_300_K_per_cm3": 2.2e+19, "distance_to_the_next_conduction_band_eV": 0.01, "hole_mass_mₑ": 0.77, "hole_masses_by_direction_mₑ": {"in the ab plane": 1.9, "along c": 0.36}, "hole_density_of_states_mass_mₑ": 2.1, "effective_density_of_valence_states_at_300_K_per_cm3": 7.8e+19, "distance_to_the_next_valence_band_eV": 0.03}, "ground_state": {"method": "r²SCAN", "program": "our DFT code", "energy_above_hull_meV_per_atom": 0, "magnetic_order_without_4f_moments": "none"}, "run_times": {"this_property": ["Our DFT code, r²SCAN single point with band energies, 2 runs (16 atoms, 3×3×3 k-mesh): 11 s (bands at 1 k-point) and 21 s (bands at 26 k-points) on 4 vCPUs (Intel Xeon).", "Our DFT code, r²SCAN single point with band energies, 5 runs (16 atoms, 3×3×3 k-mesh): from 20 s (bands at 116 k-points) to 1.8 min (bands at 320 k-points) on 16 vCPUs (Intel Xeon), summing to 3.6 min.", "BoltzTraP2, band interpolation and Boltzmann transport (16 atoms, 6 bands, 387 irreducible k-points): 17 s on 4 vCPUs (AMD EPYC).", "Together these used 60 vCPU-minutes."]}}